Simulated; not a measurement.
{"formula": "Co2ZrSn", "space_group": "Fm-3m", "property": "shifts of the vibrations at Γ with pressure", "method": {"name": "harmonic modes at Γ, from force constants by displacements in r²SCAN, in cells with 2% less and more volume, with the shape and atoms relaxed, in the same magnetic order", "program": "The DFT code, with our own scripts for the modes and their slopes", "known_error": "In our only test on a metal, Sb, the slope was nearly twice the measured one, while in 14 insulators without moments, half of 62 measured slopes, all under 10 cm⁻¹ per GPa, were met within 0.4."}, "notes": ["A Grüneisen parameter is −d ln ν/d ln V, and a slope is that times the frequency over the bulk modulus, both at zero pressure and 0 K.", "In our tests on 20 non-magnetic metals in r²SCAN, 1.5 times the k-points along each axis changed the highest line's Grüneisen parameter by 3% or less in 18, and by 10 and 14% in the other two.", "In our tests, two codes' Grüneisen parameters differed by up to 0.15 for lines above 170 cm⁻¹, and mostly by up to 0.4 for those from 90 to 150, and none under 90 was compared.", "The k-points can move a metal's low modes far: in our tests a denser mesh raised one by half in one metal, and made a large imaginary one real in another.", "The values leave out spin–orbit coupling.", "The remaining notes are on the crystal's structure and ground state.", "r²SCAN can give a metal moments that are too large, or that the real one lacks, and can choose the wrong order."], "caution": "Some of these results are doubtful; see the notes after them.", "values": {"highest_mode_slope_cm-1_per_GPa": 2.6, "highest_mode_gruneisen_parameter": 1.97, "least_gruneisen_parameter_of_modes_from_50_cm-1": 1.89, "modes": [{"frequency_cm-1": 187, "symmetry": "T1u", "allowed_in": "infrared", "gruneisen_parameter": 1.99, "slope_cm-1_per_GPa": 2.3, "kinetic_energy_and_motion": "Sn 62%, Co 30%"}, {"frequency_cm-1": 192, "symmetry": "T2g", "allowed_in": "Raman", "gruneisen_parameter": 1.89, "slope_cm-1_per_GPa": 2.2, "kinetic_energy_and_motion": "Co 100%"}, {"frequency_cm-1": 211, "symmetry": "T1u", "allowed_in": "infrared", "gruneisen_parameter": 1.97, "slope_cm-1_per_GPa": 2.6, "kinetic_energy_and_motion": "Zr 65%, Co 34%"}], "bulk_modulus_GPa": 161}, "structure": {"cell": {"a": 6.261}, "sites": [["Co", "8c", 0.25, 0.25, 0.25], ["Zr", "4a", 0, 0, 0], ["Sn", "4b", 0.5, 0.5, 0.5]], "relaxed_in": "r²SCAN", "starting_structure": "a measured one from the Crystallography Open Database"}, "ground_state": {"method": "r²SCAN", "program": "dft", "energy_above_hull_meV_per_atom": 0, "magnetic_order": "ferromagnetic"}, "notes_on_the_results": {"notes": ["If it's really a metal, free electrons largely hide the infrared lines.", "A separate calculation of its harmonic spectrum, by frozen waves, found no imaginary mode at its own wavevectors."]}, "run_times": {"this_property": ["r²SCAN relaxation in a fixed cell, 3 runs (4 atoms, 15×15×15 k-mesh, spin-polarised, 1 step): 6 to 10 s each on 16 vCPUs (AMD EPYC), summing to 25 s.", "r²SCAN finite-difference Γ-point phonons with their ground state, 3 runs (4 atoms, 15×15×15 k-mesh, spin-polarised): 94 s to 1.8 min each on 16 vCPUs (AMD EPYC), summing to 5.0 min.", "Together these used 86 vCPU-minutes."]}}